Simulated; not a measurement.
{"property": "core-level binding energies and their shifts (XPS)", "surface": "bare TiN(100)", "species": "What this step leaves on the surface.", "step": "Dissociative adsorption, on bare TiN(100): N₂H₄ dissociates at a bond to H", "equation": "N₂H₄ → NHNH₂* + H*", "notation": "A star marks what is bound to the surface.", "molecules": ["N₂H₄, hydrazine"], "structure_from": "r²SCAN+rVV10 in our DFT code relaxed it, after a search with a learned potential. In that functional the step's energy is -1.13 eV, where a negative one is downhill. That doesn't show that the step occurs, and the product may have lower forms.", "series": ["Core levels after a step on several surfaces: N₂H₄ dissociates at a bond to H, changing the surface", "Core levels after a step on bare TiN(100): HY dissociates at a bond to H, changing the molecule HY"], "slab": "The slab was cut from the bulk crystal, with 4 atomic layers. The lowest 2 are held at the bulk's places. Here its cell has 52 Ti, 54 N and 4 H in all, on 1.16 nm², which makes 0.86 of the added species per nm².", "definition": "A binding energy is the energy that takes one electron out of that atom's core shell, with the other electrons relaxed and the nuclei held, as in the main line of an X-ray photoelectron spectrum (XPS). It counts from the Fermi level. For a shift from a gas, the clean face's work function is added. A shift is this line less the other, so that a positive one is a higher binding energy. Its initial-state part is the change in the depth of the shell's Kohn–Sham level without a hole, and its final-state part is the rest, which is negative where the hole is better screened. Satellites, multiplets and vibrations are left out.", "method": "Plane-wave PAW DFT in VASP 6.6.1, in r²SCAN, RPBE and PBEsol, all on that one structure, with a cutoff of 450 eV, real-space projectors, Gaussian smearing of 0.15 eV, a Γ-centred 3×3 mesh, and the Coulomb kernel cut off across the vacuum. The PAW files are Ti_sv, N_GW and H. Each energy is the difference of two self-consistent total energies, with and without the hole (ΔSCF). The hole is spherical and has no spin, and the rest of the core is frozen. The runs have no spin. The electron goes to the Fermi level. Our own classical correction, for a charge and its mirror image with the calculated dipole, takes out the repulsion of the hole's periodic images. Charges are Bader's, from critic2, and count the hole's own. They're only a rough guide to a shift, since a hole makes its atom's basin swell, and the border between two atoms of one element moves easily. So a species' gain of Bader electrons overstates what the hole draws from the slab, most of all where its atom is bonded to the surface. A bond here is a distance within about 0.4 Å of the sum of two covalent radii.", "scale": "The calculation gives only differences, so each functional is made to match one measured line of each element, which no shift depends on: N 1s at 405.52 eV in NH3 gas (as given by Jana and Herbert, 2023); Ti 2p3/2 at 453.8 eV from the Fermi level in titanium (as given by the X-Ray Data Booklet).", "known_errors": "Our lab check was on faces of metals, clean and with atoms or small molecules. r²SCAN missed 19 measured shifts of the substrate's own top atoms by 0.07 eV on average, or 20% of their mean size (RPBE by 0.06 eV and PBEsol by 0.06 eV), and by 0.1 at most, and had the right sign in 15 of the 15 of 0.2 eV or more. It missed 34 binding energies by 0.20 eV on average, or 0.05% (RPBE by 0.26 eV and PBEsol by 0.27 eV), and by 0.7 at most. In a change of those from one species or surface to another it missed by 0.29 eV, or 23% of the changes' mean size. That met our own marks. It had no case like this one, with such a species on this sort of substrate, so these values' errors may be larger. The scale of Ti is set in a metallic crystal, and carries over to other materials less well. On such scales r²SCAN's binding energies of gases were off from measurements by -0.1 to +0.1 eV for Sn, -1.2 to -0.3 eV for Ti, -1.1 to -0.3 eV for Cr, +0.3 to +0.4 eV for Fe and +0.2 to +0.9 eV for Co (at most 0.3%), and no other element was tested. A distance between such a line and another element's has that error too, and shifts between like compounds should be surer. On the molecules by which we chose the PAW files, r²SCAN's shifts differed on average from those of all-electron PySCF, whose whole core relaxes, by 0.04 eV for N (1%; 8 molecules; 0.02 eV in the final-state part alone) and 0.09 eV for Ti (3%; 3 molecules; 0.10 eV in the final-state part alone). In tests on Al, Cu or Ru, a line moved by 0.02 eV on average and 0.07 at most with the holes twice as far apart, at the same coverage (6 holes, in PBEsol); by 0.01 eV on average and 0.02 at most with a finer k-mesh (6 holes, in PBEsol); by 0.04 eV on average and 0.14 at most with a cutoff of 600 eV and exact projectors (6 holes, in r²SCAN). At the top of a tall species the holes' distance moved one by 0.11 eV. No thicker slab of a metal was tested. No shift of a surface species from a free molecule was checked against measurements, and such a one also has the error of the face's vacuum level. The lines are for this coverage, and include the field of the species in the other cells. In three PBEsol tests outside metals, a quarter of the coverage moved a line by 0.14 to 0.37 eV, or 14 to 27% of the species' change to the vacuum level. A line also depends on its structure: bonds 0.02 Å shorter moved one molecule's Hf 4f by 0.22 eV.", "doubts_on_the_structure": ["The program warned of the electronic state or energy of the lowest product (density in vacuum)."], "substrate": {"about": "Its own lines are of a hole in a supercell of 128 atoms of the bulk crystal, at the slab's calculated lattice. The scales' crystals have lattices of their own, so even a pure metal's line can differ a little from the one that sets its scale.", "binding_energy_eV": {"Ti 2p3/2": {"r²SCAN": 454.73, "RPBE": 454.75, "PBEsol": 454.76}, "N 1s": {"r²SCAN": 397.22, "RPBE": 397.22, "PBEsol": 397.43}}, "clean_face's_work_function_eV": {"r²SCAN": 2.71, "RPBE": 2.63, "PBEsol": 2.91}, "work_function_with_the_species_in_r²SCAN_eV": 2.98}, "lines": [{"line": "N 1s", "atom": "N1", "which_is": "N in H3N2, bonded to H and N, and to Ti of the surface", "atoms_like_it_with_itself": 1, "bond_lengths_ang": {"H": [1.02], "N": [1.45], "surface Ti": [2.01]}, "height_over_the_clean_face's_outermost_heavy_atom_ang": 2.0, "binding_energy_eV": {"r²SCAN": 398.25, "RPBE": 398.18, "PBEsol": 398.26}, "shifts": [{"from": "the substrate's own line", "eV": {"r²SCAN": 1.03, "RPBE": 0.96, "PBEsol": 0.82}, "initial-state_part_in_r²SCAN_eV": -0.17, "final-state_part_in_r²SCAN_eV": 1.2}, {"from": "free N2H4's N bonded to 2 H and N", "eV": {"r²SCAN": -5.0, "RPBE": -5.12, "PBEsol": -4.84}, "initial-state_part_in_r²SCAN_eV": -1.24, "final-state_part_in_r²SCAN_eV": -3.76}], "in_r²SCAN": {"bader_charge_without_and_with_the_hole_e": [-0.85, -0.88], "species'_gain_of_bader_electrons_with_the_hole": 0.5, "correction_for_the_hole's_images_already_included_eV": -0.03}}, {"line": "N 1s", "atom": "N2", "which_is": "N in H3N2, bonded to 2 H and N, and to Ti of the surface", "atoms_like_it_with_itself": 1, "bond_lengths_ang": {"H": [1.02, 1.02], "N": [1.45], "surface Ti": [2.32]}, "height_over_the_clean_face's_outermost_heavy_atom_ang": 2.1, "binding_energy_eV": {"r²SCAN": 400.81, "RPBE": 400.68, "PBEsol": 400.72}, "shifts": [{"from": "the substrate's own line", "eV": {"r²SCAN": 3.59, "RPBE": 3.46, "PBEsol": 3.28}, "initial-state_part_in_r²SCAN_eV": 1.76, "final-state_part_in_r²SCAN_eV": 1.83}, {"from": "free N2H4's N bonded to 2 H and N", "eV": {"r²SCAN": -2.44, "RPBE": -2.62, "PBEsol": -2.38}, "initial-state_part_in_r²SCAN_eV": 0.7, "final-state_part_in_r²SCAN_eV": -3.14}], "in_r²SCAN": {"bader_charge_without_and_with_the_hole_e": [-0.87, -1.02], "species'_gain_of_bader_electrons_with_the_hole": 0.55, "correction_for_the_hole's_images_already_included_eV": -0.01}}, {"line": "Ti 2p3/2", "atom": "Ti3", "which_is": "surface Ti bonded to 5 N, and to N of the species", "atoms_like_it_with_itself": 2, "bond_lengths_ang": {"N": [2.09, 2.11, 2.12, 2.13, 2.14], "species N": [2.32]}, "height_over_the_clean_face's_outermost_heavy_atom_ang": 0.0, "binding_energy_eV": {"r²SCAN": 455.0, "RPBE": 454.97, "PBEsol": 454.97}, "shifts": [{"from": "the substrate's own line", "eV": {"r²SCAN": 0.27, "RPBE": 0.22, "PBEsol": 0.21}, "initial-state_part_in_r²SCAN_eV": 0.37, "final-state_part_in_r²SCAN_eV": -0.1}], "in_r²SCAN": {"bader_charge_without_and_with_the_hole_e": [1.89, 1.51], "range_of_the_like_atoms'_initial-state_shifts_from_this_one_eV": [0.0, 0.07], "correction_for_the_hole's_images_already_included_eV": 0.0}}, {"line": "Ti 2p3/2", "atom": "Ti4", "which_is": "surface Ti bonded to H and 5 N", "atoms_like_it_with_itself": 1, "bond_lengths_ang": {"H": [1.78], "N": [2.11, 2.12, 2.12, 2.13, 2.21]}, "height_over_the_clean_face's_outermost_heavy_atom_ang": 0.1, "binding_energy_eV": {"r²SCAN": 455.02, "RPBE": 454.96, "PBEsol": 454.9}, "shifts": [{"from": "the substrate's own line", "eV": {"r²SCAN": 0.3, "RPBE": 0.2, "PBEsol": 0.15}, "initial-state_part_in_r²SCAN_eV": 0.24, "final-state_part_in_r²SCAN_eV": 0.06}], "in_r²SCAN": {"bader_charge_without_and_with_the_hole_e": [1.89, 1.5], "correction_for_the_hole's_images_already_included_eV": 0.0}}], "agreement_of_the_functionals": {"shifts_whose_sign_they_agree_on": 6, "shifts_whose_sign_they_disagree_on": 0, "their_mean_span": "0.21 eV, or 10% of the shifts' mean size"}, "clean_face's_top_atoms'_binding_energies_in_r²SCAN_eV": ["N bonded to 5 Ti, 0.0 Å deep: 396.83", "Ti bonded to 5 N, 0.2 Å deep: 454.80", "N bonded to 6 Ti, 2.2 Å deep: 397.44", "Ti bonded to 6 N, 2.2 Å deep: 454.55"], "structure": {"about": "In Å, with z along the outward normal. The atoms with lines are numbered, and the rest of the species and the slab's nearest atoms follow.", "cell_ang": [[10.77, 0.0, 0.0], [0.0, 10.77, 0.0], [0.0, 0.0, 20.0]], "atoms": ["N1 0.00 0.00 0.00", "N2 -0.93 -1.11 0.10", "Ti3 -1.30 -1.92 -2.04", "Ti4 -2.17 2.21 -1.94", "H -0.35 0.74 0.60", "H -1.84 -0.74 0.39", "H -0.62 -1.74 0.83", "H -2.21 2.11 -0.16", "Ti 0.34 0.54 -1.91", "N -1.32 -1.93 -4.13", "N 0.78 -1.55 -2.10", "N -1.78 0.15 -2.12", "N -0.90 -4.01 -1.98", "N -4.24 1.79 -2.04", "N -2.57 4.29 -2.02", "N -0.07 2.62 -2.00", "N -3.40 -2.34 -1.98", "N -2.15 2.21 -4.15", "Ti 0.73 -1.50 -4.17", "Ti -0.91 -4.00 -4.15", "Ti -4.64 3.86 -2.15", "Ti -3.37 -2.34 -4.15", "Ti 1.17 -3.61 -2.16", "Ti -1.72 0.16 -4.16", "Ti -2.98 -4.41 -2.15", "Ti -3.82 -0.27 -2.16", "Ti -0.50 4.69 -2.15", "Ti -4.19 1.80 -4.16", "Ti -2.56 4.26 -4.16", "Ti -0.10 2.59 -4.15", "N 2.41 0.96 -2.02"]}, "run_times": ["the ground state of a slab in VASP, in PBEsol and then RPBE and then r²SCAN (110 atoms): 5,242 s on 16 vCPUs (AMD EPYC).", "a core hole of a slab in VASP, in PBEsol and then RPBE and then r²SCAN, 4 runs (110 atoms): 2,017 to 2,957 s each on 16 vCPUs (AMD EPYC, Intel Xeon)."]}